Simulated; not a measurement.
{"molecule": "SiCl(OSiH3)", "what": "The cross section and rate for the ionisation of chloro(siloxo)silicon by electrons, with its polarisability, in the gas", "formula": "H3ClOSi2", "ligands": {"OSiH3": "siloxo"}, "about": "Each species is calculated as one molecule in vacuum, in its lowest form found. Molecules are chosen to fill series, and some have never been made.", "series": ["The ions of MCl(OSiH3), in the gas", "The ions of Si(OSiH3)X, in the gas", "The ions of SiClX, in the gas", "The ions of SiClₙ(OSiH3), in the gas"], "method": {"structure": "The lowest form found of the neutral, a singlet, from starts that the learned potential OrbMol-v2 proposed. It was relaxed in ωB97X-D3(BJ), in PySCF.", "cross_section": "The binary-encounter-Bethe (BEB) model of Kim and Rudd (Phys. Rev. A 50, 3954), a formula with no fitted constant, on the binding and kinetic energies of Hartree–Fock orbitals from PySCF 2.15.1. Those are in def2-TZVP. The level with the largest share (94%) of the orbital that ωB97X-D3(BJ)'s ion lacks is moved to ωB97M-V's vertical ionisation energy, as is any that lies above that, and the others keep Hartree–Fock's energies, which are often too deep. The rates depend strongly on those levels, so they're rougher than the peak. It's the total over all the ions that a collision gives, but leaves out excitation followed by autoionisation. Orbitals of like energies are listed together. Atoms beyond Ne have that basis uncontracted, and SBKJC core potentials, after Huo and Kim (Chem. Phys. Lett. 319, 576). Ionisation from those cores is left out.", "on_G₀W₀'s_levels": "The same sum, on ωB97X-D3(BJ)'s orbitals in that basis, with their binding energies from PySCF's G₀W₀ (density-fitted, by analytic continuation), and with no level moved. Each estimates a band of the photoelectron spectrum, without spin–orbit coupling, though beyond about 20 eV a real band often breaks up into satellites. Levels that DFT puts deeper than 40 eV only keep DFT's energies, and are marked so. A level's make-up is Löwdin's, in the free atoms' orbitals.", "dipole_and_polarisability": "ωB97M-V without its VV10 term, in PySCF, with all electrons in x2c-TZVPPall and diffuse functions. The polarisability is the electronic part alone, from the dipole in small static fields."}, "checks_against_measurements": ["On 13 measured peak cross sections of main-group molecules (etchants, CO2 and halides of Si, Ga, Ge and Sn), BEB on Hartree–Fock's levels is off by a mean of 1.54 Å² (20.6%), and it misses the limits that were set beforehand (20% in values, 50% in their differences, and 85% of those with the right sign). Its mean signed error is -9.8%, and its largest is 3.71 Å². Its differences between related molecules are 38% off, and 10 of the 11 that are clearly not zero have the right sign. On those 13, BEB on G₀W₀'s levels is off by 22.7%, and misses the limits too. On 7 more (alcohols, oxides of nitrogen and C2H2), which are too few to judge, the two are off by 12.5% and 20.6%, or 16.1% and 19.5% with a rough value for SiMe4.", "The rates, and the cross sections away from the peak, aren't checked.", "On 240 measured photoelectron bands up to 20 eV, of 50 small closed-shell molecules with no metal (matched in order), G₀W₀ is off by a mean of 0.24 eV (1.6%) and at most 1.0 eV, which passes the limit of 3% that was set beforehand. On 58 measured first bands of closed shells, many with heavy atoms, G₀W₀ is off by a mean of 0.15 eV (1.3%) and at most 0.5 eV, which passes the limit of 3% that was set beforehand. Radicals' aren't checked.", "On 16 measured polarisabilities (of hydrides, halides, three metallocenes and OsO4), ωB97M-V is off by a mean of 0.31 Å³ (3.6%), which passes the limit of 6% that was set beforehand, as do its trends. It had no case like this one, so this counts as unchecked."], "vertical_ionisation_energy_eV": {"ωB97M-V": 9.9, "PBE0-D3(BJ)": 9.72, "r²SCAN-D4": 9.6, "B2GP-PLYP-D3(BJ)": 9.77, "CCSD(T)": 9.91}, "Hartree–Fock_orbitals_[binding_eV,kinetic_eV,electrons]": [[10.0, 18.5, 2, "moved to the ionisation energy"], [12.8, 26.4, 4], [13.0, 21.7, 4], [15.4, 27.6, 2], [16.0, 43.4, 2], [16.4, 37.4, 2], [18.2, 26.4, 2], [21.5, 32.5, 2], [29.7, 14.6, 2], [37.0, 70.7, 2], [560.0, 794.4, 2]], "BEB_cross_section_Å²": {"10 eV": 0.0184, "12 eV": 0.389, "15 eV": 1.58, "20 eV": 4.23, "30 eV": 7.94, "50 eV": 10.7, "70 eV": 11.2, "100 eV": 10.7, "200 eV": 8.32, "500 eV": 4.78, "1000 eV": 2.87}, "its_peak": {"eV": 70, "Å²": 11.2}, "BEB_rate_coefficient_for_Maxwellian_electrons_m³_per_s": {"kT = 2 eV": {"value": 2.5e-16, "with_the_methods'_highest_and_lowest_ionisation_energies": [2.5e-16, 2.9e-16]}, "kT = 3 eV": {"value": 2.2e-15, "with_the_methods'_highest_and_lowest_ionisation_energies": [2.2e-15, 2.4e-15]}, "kT = 5 eV": {"value": 1.5e-14, "with_the_methods'_highest_and_lowest_ionisation_energies": [1.5e-14, 1.6e-14]}, "kT = 10 eV": {"value": 7.9e-14, "with_the_methods'_highest_and_lowest_ionisation_energies": [7.9e-14, 8.1e-14]}}, "on_G₀W₀'s_levels": {"G₀W₀_levels_[binding_eV,kinetic_eV,electrons,make-up]": [[10.0, 20.7, 2, "39% Si 3s, 30% Si 3p"], [11.9, 33.5, 2, "70% Cl 3p, 23% O 2p"], [12.1, 30.3, 2, "44% Cl 3p, 24% O 2p"], [12.4, 20.5, 2, "46% Cl 3p, 28% H 1s"], [12.4, 21.6, 2, "48% H 1s, 22% Si 3p"], [14.3, 29.6, 2, "31% Cl 3p, 30% O 2p"], [14.6, 39.7, 2, "61% O 2p, 24% Si 3p"], [15.1, 35.3, 2, "41% O 2p, 23% Cl 3p"], [16.8, 24.7, 2, "28% Si 3s, 24% H 1s"], [19.6, 29.4, 2, "47% O 2p, 33% Si 3s"], [25.1, 14.9, 2, "84% Cl 3s"], [31.3, 70.7, 2, "75% O 2s"], [523.6, 793.8, 2, "100% O 1s", "DFT's"]], "BEB_cross_section_Å²": {"12 eV": 0.346, "15 eV": 1.87, "20 eV": 4.89, "30 eV": 8.93, "50 eV": 11.9, "70 eV": 12.3, "100 eV": 11.7, "200 eV": 9.04, "500 eV": 5.18, "1000 eV": 3.1}, "its_peak": {"eV": 68, "Å²": 12.3}, "BEB_rate_coefficient_for_Maxwellian_electrons_m³_per_s": {"kT = 2 eV": 2.8e-16, "kT = 3 eV": 2.5e-15, "kT = 5 eV": 1.7e-14, "kT = 10 eV": 8.9e-14}, "agreement": "Its first level, at 10.02 eV, is 1% above ωB97M-V's vertical ionisation energy. Its peak is 10% above that on Hartree–Fock's levels, and its rate at kT = 3 eV is 15% above theirs."}, "in_ωB97M-V": {"dipole_moment_D": 1.02, "mean_polarisability_Å³": 10.6}, "atoms_in_ωB97X-D3(BJ)_Å": "Si 0.000 0.000 0.000; Cl 1.004 -0.697 -1.718; Si 0.547 -2.912 0.824; O 0.006 -1.341 0.925; H 0.191 -3.570 2.100; H 2.014 -2.922 0.638; H -0.121 -3.596 -0.304", "run_times": ["ωB97X-D3(BJ) relaxations of a neutral species, with its vibrations, and its single points in four functionals and with spin–orbit coupling, and its ions at that structure, its Hartree–Fock orbitals and its dipole in small fields, in PySCF (7 atoms): 294 s on 4 vCPUs (AMD EPYC).", "ωB97X-D3(BJ) single points of a neutral and its cation, with the neutral's Hartree–Fock orbitals and G0W0 levels, in PySCF (7 atoms): 47 s on 4 vCPUs (AMD EPYC)."]}